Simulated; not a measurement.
{"subject": "Diffusion of one Sn adatom at an A step (with a square microfacet) of Ir(111)", "series": ["Adatoms at an A step (with a square microfacet) of Ir(111), in which the adatom changes", "Sn adatoms at an A step (with a square microfacet) of metals' close-packed faces, in which the substrate's metal changes"], "substrate": "The cell has Ir₈₀ and one adatom, in 10.84 × 11.18 Å at 90°, and is 24.3 Å high. It was cut from the fcc crystal (a = 3.834 Å in r²SCAN+rVV10), with close-packed rows along x, and its lowest 40 atoms are held. The slab is the vicinal (3 2 2) face, whose straight steps have no kinks and lie only four or five rows apart. The clean slab was relaxed in each semilocal method, also from one random shake, which found nothing lower by over 0.02 eV. No other reconstruction was tried, whatever the real face does.", "method": {"r²SCAN+rVV10": "Plane-wave PAW in the DFT code, with a cutoff of 570 eV (the middle of a smooth one), 3 × 3 k-points centred on Γ, Gaussian smearing of 0.15 eV extrapolated to zero, and a dipole correction. Sites and saddles were run without spin, unless a test of each found a lower magnetic state. Each site and saddle is converged to 0.03 eV/Å on DFT's own forces, and each saddle's DFT curvature along its path is negative or nearly zero, unless a doubt says otherwise. Forces had an SCF tolerance of 1e-6 eV an atom, which is looser than the default. Each energy had the default, and the program's search for lower electronic states.", "PBEsol": "Converged in the same way at its own lattice constant (-0.1%), with a cutoff of 420 eV. Its points began at r²SCAN+rVV10's, and it had no search of its own for other sites or paths.", "RPBE": "Converged in the same way at its own lattice constant (+1.4%), with a cutoff of 420 eV. Its points began at r²SCAN+rVV10's, and it had no search of its own for other sites or paths.", "search": "The learned potential PET-MAD-S v1.6.0 and then PET-OMAD-S v1.0.0, corrected to this case's 28 r²SCAN+rVV10 points, proposed the structures. From 18 unlike places it found 7 sites and traced 5 paths between sites, and 5 exchanges with one surface atom, of which DFT followed the lowest if it came within about 0.6 eV of the hops. Every energy here is DFT's, but which sites a saddle joins, and the stability of each point in other directions, rest on that corrected potential. An exchange that DFT didn't follow can still end far below the adatom's lowest site.", "left_out": "The energies have no zero-point or thermal part, and no spin–orbit coupling. The cell is neutral, and the surface has no defects but those named."}, "known_errors": ["Against 5 measured barriers along steps, r²SCAN+rVV10's median error is 35% (0.27 eV), and against 10 measured Ehrlich–Schwoebel barriers it is 0.15 eV (120% of their mean size), with 0.68 eV the worst. PBEsol's are 39% and 136%, and RPBE's 30% and 98%. Always guessing the median measured value would err by 18% and 0.05 eV (44%), so both miss our marks. It was noticed afterwards that one measured descent probably counts from a trap at the step's brink. Counted so, r²SCAN+rVV10's median error falls to 0.10 eV (85%), which still misses. Real steps have kinks, at which descent can be easier. On flat faces, mostly of metals, r²SCAN+rVV10's barriers have a median error of 26% against 87 measurements, which misses our mark of 20%.", "Against 26 measured adsorption energies of metal atoms, nearly all on metals, r²SCAN+rVV10's median error is 26% (0.53 eV; always guessing the measured median gives 15%), and it binds too strongly in 21. That misses our mark of 10%.", "A harder search from other starts, begun on another potential, was made for 7 random cases of this sort (1 slower one had not ended, and may do worse). It changed none of 27 barriers by over 0.03 eV, and 1 more had a value in only one of the searches. Rearranged structures are only met by chance, and it met one over 0.1 eV below the usual search's lowest in none of those cases.", "In 4 random cases at steps, one more layer with a finer k-mesh and more vacuum changed barriers by a mean of 0.02 eV (4% of their mean size) and at most 0.05 eV, and adsorption energies by a mean of 0.01 eV (1% or less of their mean size) and at most 0.01 eV. It changed one case's Ehrlich–Schwoebel barriers by more, from +0.09 to -0.06 eV by a hop, and from -0.07 to -0.16 by exchange. Wider terraces weren't tried. "], "meanings": "An adsorption energy is from the clean slab and the free atom, and is negative where the atom binds. The terrace's hop runs along the step, between the first and second rows behind the edge's own. A barrier for descending counts from the lowest site at the brink, or from the terrace's if the brink has none. An Ehrlich–Schwoebel barrier is the descent's saddle less that of the terrace's hop. In an exchange the adatom takes the place of an atom of the edge, and pushes it out to the step's foot. Exchange on the terrace and along the foot isn't covered, though on some (100) faces it is the terrace's easier move.", "energies_eV": {"barrier for hopping on the terrace": {"r²SCAN+rVV10": 0.163, "PBEsol": 0.146, "RPBE": 0.128}, "barrier for hopping along the step's foot": {"r²SCAN+rVV10": 0.614, "PBEsol": 0.604, "RPBE": 0.53}, "barrier for descending by a hop": {"r²SCAN+rVV10": 0.149, "PBEsol": 0.131, "RPBE": 0.114}, "Ehrlich–Schwoebel barrier, by a hop": {"r²SCAN+rVV10": 0.043, "PBEsol": 0.006, "RPBE": 0.012}, "energy at the step's foot, from the terrace": {"r²SCAN+rVV10": -1.183, "PBEsol": -1.188, "RPBE": -0.942}, "adsorption energy at the step's foot": {"r²SCAN+rVV10": -6.176, "PBEsol": -6.182, "RPBE": -5.054}}, "agreement_between_methods": ["The barrier for hopping along the step's foot spans 0.084 eV among these 3 methods, or 14% of their mean size.", "The adsorption energy at the step's foot spans 1.128 eV among these 3 methods, or 19% of their mean size.", "They agree on the sign of each energy that more than one of them gives."], "rates_per_second": {"about": "At 25, 100, 250 and 400 °C, for crossing one copy of that saddle from the site that its barrier counts from, by transition-state theory with no tunnelling or recrossing. Every method takes r²SCAN+rVV10's prefactors, which treat the adatom alone, on a held slab, as a quantum harmonic oscillator. The prefactors haven't been checked against measurements, and an error of 0.1 eV in a barrier changes a rate 49-fold at 25 °C and 5.6-fold at 400 °C.", "hopping on the terrace": {"prefactor": "1.5e12, 1.5e12, 1.5e12, 1.5e12 (from vibrations of 1.9, 2.1 and 4.9 THz at the site, and 2.7 and 5.0 THz across the saddle)", "note": "The barrier is under 3 kT from 250 °C in RPBE, and from 400 °C in r²SCAN+rVV10 and PBEsol. The motion is then no longer by separate hops, and the rate is only a scale.", "r²SCAN+rVV10": "2.6e9, 9.3e9, 4.0e10, 8.9e10", "PBEsol": "5.0e9, 1.6e10, 5.8e10, 1.2e11", "RPBE": "1.0e10, 2.8e10, 8.7e10, 1.6e11", "fastest_over_slowest": "3.9, 3, 2.2, 1.8"}, "hopping along the step's foot": {"prefactor": "3.6e12, 3.6e12, 3.6e12, 3.6e12 (from vibrations of 2.6, 3.4 and 4.1 THz at the site, and 2.2 and 4.5 THz across the saddle)", "r²SCAN+rVV10": "1.5e2, 1.8e4, 4.4e6, 9.1e7", "PBEsol": "2.2e2, 2.5e4, 5.4e6, 1.1e8", "RPBE": "4.0e3, 2.5e5, 2.8e7, 3.9e8", "fastest_over_slowest": "26, 14, 6.4, 4.3"}, "descending by a hop": {"prefactor": "1.4e12, 1.4e12, 1.4e12, 1.4e12 (from vibrations of 1.8, 2.0 and 4.9 THz at the site, and 2.5 and 5.0 THz across the saddle)", "note": "The barrier is under 3 kT from 250 °C in PBEsol and RPBE, and from 400 °C in r²SCAN+rVV10. The motion is then no longer by separate hops, and the rate is only a scale.", "r²SCAN+rVV10": "4.3e9, 1.4e10, 5.2e10, 1.1e11", "PBEsol": "8.6e9, 2.4e10, 7.7e10, 1.5e11", "RPBE": "1.7e10, 4.1e10, 1.1e11, 2.0e11", "fastest_over_slowest": "3.9, 3, 2.2, 1.8"}}, "sites_and_saddles_in_r²SCAN+rVV10": {"terrace site": {"nearest_neighbours_A": "2 Ir at 2.69, 1 Ir at 2.70", "distance_beyond_the_edge's_row_A": -3.8, "height_over_the_edge's_row_A": 2.27, "most_displaced_atom_of_the_slab": "Ir, by 0.07 Å", "adatom's_Bader_charge_e": 0.68, "adatom's_Hirshfeld_moment_muB": 0.0, "change_in_the_work_function_eV": -0.3, "atoms_around_the_adatom_A": "Sn 0.00 0.00 0.00; Ir 1.38 0.33 -2.28; Ir -1.39 0.33 -2.28; Ir 0.00 -2.00 -1.82; Ir 0.00 2.65 -2.79; Ir 2.73 -1.98 -1.87; Ir -2.73 -1.98 -1.87"}, "saddle on the terrace": {"energy_over_the_terrace_site_eV": 0.163, "nearest_neighbours_A": "1 Ir at 2.62, 1 Ir at 2.63", "distance_beyond_the_edge's_row_A": -3.38, "height_over_the_edge's_row_A": 2.3, "most_displaced_atom_of_the_slab": "Ir, by 0.08 Å", "adatom's_Bader_charge_e": 0.69, "adatom's_Hirshfeld_moment_muB": 0.0, "change_in_the_work_function_eV": -0.34, "adatom's_rough_share_of_the_motion_along_the_path": 0.97, "atoms_around_the_adatom_A": "Sn 0.00 0.00 0.00; Ir -0.74 -1.61 -1.93; Ir 0.68 0.78 -2.41; Ir 2.02 -1.57 -1.94; Ir -2.06 0.72 -2.41; Ir 0.66 -3.79 -1.58"}, "site at the brink": {"energy_over_the_terrace_site_eV": 0.058, "nearest_neighbours_A": "3 Ir at 2.70", "distance_beyond_the_edge's_row_A": -1.43, "height_over_the_edge's_row_A": 2.26, "most_displaced_atom_of_the_slab": "Ir, by 0.06 Å", "adatom's_Bader_charge_e": 0.64, "adatom's_Hirshfeld_moment_muB": 0.0, "change_in_the_work_function_eV": -0.32, "atoms_around_the_adatom_A": "Sn 0.00 0.00 0.00; Ir 1.38 0.36 -2.29; Ir -1.38 0.36 -2.29; Ir 0.00 -1.91 -1.91; Ir 2.74 -1.87 -1.92; Ir -2.74 -1.87 -1.92; Ir 0.00 2.66 -2.78"}, "saddle of the descent by a hop": {"energy_over_the_terrace_site_eV": 0.207, "nearest_neighbours_A": "1 Ir at 2.62, 1 Ir at 2.63", "distance_beyond_the_edge's_row_A": -0.98, "height_over_the_edge's_row_A": 2.27, "most_displaced_atom_of_the_slab": "Ir, by 0.08 Å", "adatom's_Bader_charge_e": 0.63, "adatom's_Hirshfeld_moment_muB": 0.0, "change_in_the_work_function_eV": -0.33, "adatom's_rough_share_of_the_motion_along_the_path": 0.98, "atoms_around_the_adatom_A": "Sn 0.00 0.00 0.00; Ir -0.73 -1.49 -2.03; Ir 0.67 0.84 -2.40; Ir 2.03 -1.41 -1.99; Ir -2.07 0.80 -2.41; Ir -3.43 -1.43 -2.03; Ir 3.37 0.80 -2.44; Ir -0.70 3.09 -2.88"}, "site at the step's foot": {"energy_over_the_terrace_site_eV": -1.183, "nearest_neighbours_A": "2 Ir at 2.76, 2 Ir at 2.78, 1 Ir at 2.81", "distance_beyond_the_edge's_row_A": 2.43, "height_over_the_edge's_row_A": 0.21, "most_displaced_atom_of_the_slab": "Ir, by 0.08 Å", "adatom's_Bader_charge_e": 0.68, "adatom's_Hirshfeld_moment_muB": 0.0, "change_in_the_work_function_eV": -0.15, "atoms_around_the_adatom_A": "Sn 0.00 0.00 0.00; Ir -1.39 0.24 -2.38; Ir 1.39 0.24 -2.38; Ir -1.38 2.33 -0.67; Ir 1.38 2.33 -0.67; Ir 0.00 -2.04 -1.93; Ir 0.00 2.54 -2.90; Ir -2.73 -2.05 -2.00; Ir 2.73 -2.05 -2.00"}, "saddle along the step's foot": {"energy_over_the_terrace_site_eV": -0.569, "nearest_neighbours_A": "1 Ir at 2.62, 2 Ir at 2.85, 1 Ir at 2.91", "distance_beyond_the_edge's_row_A": 2.91, "height_over_the_edge's_row_A": 0.17, "most_displaced_atom_of_the_slab": "Ir, by 0.13 Å", "adatom's_Bader_charge_e": 0.7, "adatom's_Hirshfeld_moment_muB": 0.0, "change_in_the_work_function_eV": -0.17, "adatom's_rough_share_of_the_motion_along_the_path": 0.99, "atoms_around_the_adatom_A": "Sn 0.00 0.00 0.00; Ir -0.07 0.76 -2.51; Ir 1.31 -1.56 -1.99; Ir -0.06 2.76 -0.73; Ir -1.43 -1.56 -2.00; Ir 2.67 0.72 -2.40; Ir -2.79 0.72 -2.40; Ir 2.66 2.80 -0.74; Ir -2.79 2.81 -0.74"}}, "clean_surface": {"work_function_eV": {"r²SCAN+rVV10": 5.49, "PBEsol": 5.48, "RPBE": 5.22}}, "free_atom": {"moment_muB": {"r²SCAN+rVV10": 2.0, "PBEsol": 2.0, "RPBE": 2.0}, "has_fractional_occupations_in": ["PBEsol"]}, "run_times": ["r²SCAN+rVV10 relaxation of a bulk metal in the DFT code (1 atoms): 12 s on 8 vCPUs (AMD EPYC).", "r²SCAN+rVV10 relaxation of a clean slab (80 atoms): 1,100 s on 16 vCPUs (AMD EPYC).", "search for sites and paths on the learned potential PET-MAD-S v1.6.0 (81 atoms): 442 s on 8 vCPUs (Intel Xeon).", "r²SCAN+rVV10 single points that steer the search in the DFT code, 4 runs (81 atoms): 12 to 26 s each on one H100.", "search for sites and paths on the learned potential PET-OMAD-S v1.0.0, corrected to the DFT points so far, 3 runs (81 atoms): 85 to 313 s each on 8 vCPUs (AMD EPYC, Intel Xeon).", "r²SCAN+rVV10 points that settle a minimum, and its search for lower states, in the DFT code, 3 runs (81 atoms): 55 to 67 s each on one H100.", "r²SCAN+rVV10 points that settle a saddle, and its search for lower states, in the DFT code, 4 runs (81 atoms): 62 to 89 s each on one H100.", "r²SCAN+rVV10 single point of a clean slab, with the search for lower states, in the DFT code (80 atoms): 826 s on 16 vCPUs (AMD EPYC).", "r²SCAN+rVV10 states of a free atom in the DFT code (1 atoms): 113 s on 8 vCPUs (AMD EPYC).", "r²SCAN+rVV10 single points for the adatom's vibrations in the DFT code, 6 runs (81 atoms): 27 to 35 s each on one H100.", "PBEsol relaxation of a bulk metal in the DFT code (1 atoms): 8 s on 8 vCPUs (AMD EPYC).", "PBEsol relaxation of a clean slab, 2 runs (80 atoms): 39 to 290 s each on 16 vCPUs (AMD EPYC).", "PBEsol single point of a clean slab, with the search for lower states, in the DFT code (80 atoms): 305 s on 16 vCPUs (AMD EPYC).", "PBEsol states of a free atom in the DFT code (1 atoms): 70 s on 8 vCPUs (AMD EPYC).", "PBEsol points that settle a minimum, and its search for lower states, in the DFT code, 3 runs (81 atoms): 29 to 31 s each on one H100.", "PBEsol points that settle a saddle, and its search for lower states, in the DFT code, 4 runs (81 atoms): 30 to 48 s each on one H100.", "RPBE relaxation of a bulk metal in the DFT code (1 atoms): 9 s on 8 vCPUs (AMD EPYC).", "RPBE relaxation of a clean slab, 2 runs (80 atoms): 39 to 423 s each on 16 vCPUs (AMD EPYC).", "RPBE single point of a clean slab, with the search for lower states, in the DFT code (80 atoms): 300 s on 16 vCPUs (AMD EPYC).", "RPBE states of a free atom in the DFT code (1 atoms): 39 s on 8 vCPUs (AMD EPYC).", "RPBE points that settle a minimum, and its search for lower states, in the DFT code, 3 runs (81 atoms): 31 to 51 s each on one H100.", "RPBE points that settle a saddle, and its search for lower states, in the DFT code, 4 runs (81 atoms): 32 to 37 s each on one H100."]}